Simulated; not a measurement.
{"formula": "C9H3DyO6", "space_group": "P4_322", "property": "Bader charges", "method": {"name": "r²SCAN+rVV10, with Bader's analysis of the density", "program": "our DFT code", "known_error": "In our tests on ten compounds of lanthanides with 4f in the core, our DFT code's charge on the lanthanide was 0.03 to 0.08 e higher than VASP's, and no other element's differed by more."}, "notes": ["Sites are numbered by element in the order of the structure's list, and are given only where an element's atoms differ by 0.05 e or more.", "A Bader charge is not an oxidation state: in a salt it's usually smaller, and in an alloy it also counts how the atoms share the space.", "Our own script averages the atoms' charges, and gives any maximum of the density on a bond between two like atoms of a non-metal or metalloid to those atoms.", "The remaining notes are on the crystal's structure and ground state.", "Dy is calculated as trivalent, with its 4f electrons held in the core, so their moment and levels are left out. Its PAW file is pslibrary's, regenerated with an added f projector that was set by agreement with VASP.", "The gap in r²SCAN+rVV10 is usually too narrow, but the 4f levels that are left out, above all Pr's and Tb's, can really lie inside a wide gap, and make the real one narrower still."], "structure": {"cell": {"a": 10.287, "c": 13.755}, "sites": [["Dy", "4c", 0.1214, 0.1214, 0.625], ["H", "4a", 0, 0.1127, 0], ["H", "8d", 0.0715, 0.4733, 0.8536], ["C", "4a", 0, 0.2177, 0], ["C", "4a", 0, 0.4872, 0], ["C", "4a", 0, 0.6323, 0], ["C", "8d", 0.0381, 0.2847, 0.917], ["C", "8d", 0.0402, 0.4201, 0.9174], ["C", "8d", 0.0728, 0.2105, 0.8282], ["O", "8d", 0.0826, 0.2688, 0.7482], ["O", "8d", 0.0864, 0.3117, 0.5494], ["O", "8d", 0.0883, 0.0888, 0.4155]], "relaxed_in": "r²SCAN+rVV10", "starting_structure": "a measured one from the Crystallography Open Database"}, "values": {"mean_charges_e": {"Dy": 2.32, "H": 0.11, "C": 0.57, "O": -1.29}, "charges_of_unlike_sites_e": {"C1": -0.03, "C2": 0.0, "C3": 1.75, "C4": 0.0, "C5": -0.01, "C6": 1.7, "O1": -1.27, "O2": -1.29, "O3": -1.32}, "mean_basin_volumes_Å3": {"Dy": 13.8, "H": 6.0, "C": 9.0, "O": 16.1}}, "ground_state": {"method": "r²SCAN+rVV10", "program": "our DFT code", "energy_above_hull_meV_per_atom": 190, "magnetic_order_without_4f_moments": "none"}, "notes_on_the_results": {"notes": ["The basins leave out 42% of the cell, where the density is under 0.001 electrons per bohr³."]}, "run_times": {"this_property": ["Our DFT code, r²SCAN+rVV10 single point with Bader charges (76 atoms, 36 k-points): 1.7 min on 16 vCPUs (AMD EPYC)."]}}